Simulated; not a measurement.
{"what": "the Al 2p XPS line, atom by atom", "series": ["the Al 2p line in this stack, by the atom's bonds and depth, with typical atoms of the commonest and the most unlike bondings", "the Al 2p line of Al in each bonding at an interface, from that of the amorphous Al₂O₃ there, by the stack"], "stack": "amorphous Al₂O₃ on amorphous Si₃N₄", "model": "The clean cell has 256 atoms and is 11.0 × 11.0 Å in the plane. It repeats 12 Å of amorphous Si₃N₄ and 11 Å of amorphous Al₂O₃, with no vacuum. The periodic stack has 12 Å of amorphous Si₃N₄ and 11 Å of amorphous Al₂O₃, with two abrupt interfaces and no hydrogen. Both glasses were melted and quenched together, with walls to keep their atoms from mixing, on the learned potential NEP89, and then annealed on the learned potential PET-MAD, while a restraint kept the layers from polarising along the normal. This one was chosen from 8 that r²SCAN relaxed, by their energies, gaps, built-in fields and odd coordinations. r²SCAN aged it by keeping whichever of 280 local disturbances lowered it, and relaxed its atoms and its period at a fixed area. It keeps a mean in-plane compression of 3 GPa, the interfaces' own included. The disorder of so small a cell leaves a built-in field of about 0.4 V/nm in the amorphous Si₃N₄ and 0.8 V/nm in the amorphous Al₂O₃, in r²SCAN. It is one model of many possible local structures. Its offsets depend much on the model, and shouldn't be taken for a real stack's. It puts Al₂O₃'s conduction edge over 1 eV under Si₃N₄'s, where this study's stacks of each on Si imply about 0.3 eV.", "method": "XPS binding energies by ΔSCF in VASP 6.6.1, with plane waves to 420 eV and PAW potentials, in the screened hybrid HSE06, the meta-GGA r²SCAN and the GGA PBEsol, each self-consistent. A binding energy is the total energy with one core electron taken from one atom, less the ground state's, with the atoms held. The valence electrons relax about the hole. The hole is spherical and has no spin, and the other core electrons are frozen, so there are no multiplets, spin–orbit splittings, satellites or widths. The structures were relaxed beforehand in our DFT code's HSE06. The runs have the one k-point (¼, ¼, ¼). The electron leaves the cell, and the hole's periodic images are removed by this study's own solution of Komsa and Pasquarello's model, with the layers' calculated optical permittivities. That leaves a lone hole at its nearest interface, with the thick layer on each side going on for ever, and with any layer of under 8.5 Å between them as it is. No layer has free carriers. The PAW files are Al_GW, N, O and Si_GW. VASP's warning from BRMIX comes once, as a charged cell's run starts from neutral atoms' densities, and is harmless there. Where mixing didn't settle, a run went on by direct minimisation, and any error from FEXCP is that first try's.", "known_errors": "Against measurements, this study's HSE06 values (r²SCAN's at metals) were off on average by 0.32 eV (28.4%) in 55 shifts of atoms at interfaces or defects (with the right sign in 50 of the 51 of 0.3 eV or more), 0.33 eV (12.1%) in 16 shifts between layers (with the right sign in 16 of the 16 of 0.3 eV or more) and 0.42 eV (42% of a typical shift of 1 eV) in 38 lines counted from another element's or from a metal's Fermi level. Our marks are 25% with nine right signs in ten for each of the first two groups, and 0.5 eV for the third. By those, the first misses. Without GeO₂'s values, whose miss led us to change Ge's PAW file, the first group was 0.29 eV (26.6%) off, and the first misses. 49 more measured values have no calculated one. A measured peak's assignment to a bonding is itself often inferred, and some were measured on another shell, as Ga's and Ge's 3d. As a test of the frozen core, HSE06's shifts between gas molecules were set against all-electron ΔSCF in PySCF: Al 2p was, on average over 2 shifts, 0.15 eV (12%) off. In r²SCAN, a cell of twice the area moved six shifts in three clean stacks by up to 0.04 eV (4% of a shift of 1 eV), and a 4 × 4 mesh of k-points by up to 0.01. A shift between two layers includes this model's interface dipole. Its error can only be judged from the band offsets, which have the functional's own error too. In our DFT code's HSE06 its barrier for electrons from amorphous Si₃N₄ into amorphous Al₂O₃, as a mean over its interfaces, is 1.60 eV (29% of the latter layer's calculated gap) under the difference of their measured barriers on Si, and has the opposite sign, so which side's band edge is the higher is probably wrong here.", "conventions": "A shift is positive where the binding energy is higher, and counts from a layer's mean line in the clean stack: Al 2p from that of the amorphous Al₂O₃. A mean line is that of the layer's regular inner atoms, with their mean initial state and the mean screening of up to three of them. A shift's initial-state part is that of the core's Kohn–Sham level in the ground state, and its final-state part is the rest, which comes from how the hole is screened. Where both layers have an element, each atom's shift counts from the layer in which it lies. No shift between the two layers is given, since this model's interface dipole is probably far from a real stack's. Each binding energy is calculated as a difference from the same line in a gas, and put on an absolute scale by the measured Al 2p at 79.33 eV in Al(C₅H₇O₂)₃ (as given in Schaaf, Lawrence Berkeley Laboratory preprint LBL-4176, 1975, on an old scale that is probably about 0.2 eV low). A shift uses no measured value. The valence edge of amorphous Si₃N₄ is its bulk's, at the layer's middle in the clean stack, in each functional's own bands, and a crystal's includes spin–orbit coupling. Its distance from this cell's last filled level is our DFT code's, with r²SCAN's for PBEsol. A measurement from the Fermi level is higher by that level's height over the edge. An IAO charge is an atom's charge in our DFT code's intrinsic atomic orbitals, in HSE06, without the hole. Atoms keep their numbers in the clean stack. A depth counts from the plane that divides two layers, which an interface's own atoms can lie on either side of. Interface 1 is amorphous Si₃N₄ under amorphous Al₂O₃. Interface 2 is amorphous Si₃N₄ over amorphous Al₂O₃.", "mean_lines": [{"line": "Al 2p", "layer": "amorphous Al₂O₃", "inner_atoms": 24, "of_which_a_hole_counts_in_the_mean": 3, "shift_eV": "the zero", "standard_deviation_of_their_initial_state_shifts_in_PBEsol_eV": 0.28, "slope_of_the_layer's_initial_state_shifts_along_z_in_PBEsol_eV_per_nm": -0.32, "part of the line that is screening by the other layers, in the continuum model, eV": -0.05}], "atoms_with_a_hole": [{"atom": "Al178", "place": "0.8 Å into the amorphous Si₃N₄ from interface 1", "bonds_angstrom": {"O239": 1.78, "N65": 1.84, "N67": 1.912, "N64": 1.951}, "iao_charge": 1.21, "parts_of_PBEsol's_shift_eV": {"initial_state": -0.31, "final_state": -0.43}}, {"atom": "Al129", "place": "0.5 Å into the amorphous Si₃N₄ from interface 1", "bonds_angstrom": {"O239": 1.817, "N66": 1.825, "O224": 1.922, "O195": 1.981, "N64": 2.102}, "iao_charge": 1.24, "parts_of_PBEsol's_shift_eV": {"initial_state": 0.22, "final_state": -0.37}}, {"atom": "Al135", "place": "1.2 Å into the amorphous Al₂O₃ from interface 1", "bonds_angstrom": {"O256": 1.692, "O192": 1.717, "O251": 1.811, "O220": 1.823}, "iao_charge": 1.37, "Al 2p shift, eV": {"PBEsol": -0.9}, "parts_of_PBEsol's_shift_eV": {"initial_state": -0.95, "final_state": 0.05}}, {"atom": "Al149", "place": "1.3 Å into the amorphous Al₂O₃ from interface 1", "bonds_angstrom": {"N115": 1.786, "O242": 1.818, "N87": 1.847, "O230": 1.916, "O236": 1.986}, "iao_charge": 1.19, "parts_of_PBEsol's_shift_eV": {"initial_state": -0.51, "final_state": -0.34}}, {"atom": "Al168", "place": "1.4 Å into the amorphous Al₂O₃ from interface 1", "bonds_angstrom": {"O234": 1.743, "O221": 1.79, "O230": 1.796, "N82": 1.88}, "iao_charge": 1.28, "parts_of_PBEsol's_shift_eV": {"initial_state": 0.32, "final_state": -0.2}}, {"atom": "Al172", "place": "4.6 Å into the amorphous Al₂O₃ from interface 1", "bonds_angstrom": {"O252": 1.823, "O205": 1.85, "O204": 1.856, "O222": 1.888, "O237": 1.924}, "iao_charge": 1.31, "Al 2p shift, eV": {"HSE06": 0.32, "r²SCAN": 0.32, "PBEsol": 0.28}, "parts_of_PBEsol's_shift_eV": {"initial_state": 0.35, "final_state": -0.07}}, {"atom": "Al159", "place": "5.1 Å into the amorphous Al₂O₃ from interface 1", "bonds_angstrom": {"O204": 1.762, "O187": 1.769, "O197": 1.771, "O255": 1.777}, "iao_charge": 1.34, "Al 2p shift, eV": {"HSE06": -0.04, "r²SCAN": -0.04, "PBEsol": -0.04}, "parts_of_PBEsol's_shift_eV": {"initial_state": -0.01, "final_state": -0.03}}, {"atom": "Al166", "place": "5.3 Å into the amorphous Al₂O₃ from interface 2", "bonds_angstrom": {"O225": 1.724, "O249": 1.729, "O232": 1.797, "O231": 1.823}, "iao_charge": 1.39, "Al 2p shift, eV": {"HSE06": -0.26, "r²SCAN": -0.27, "PBEsol": -0.22}, "parts_of_PBEsol's_shift_eV": {"initial_state": -0.31, "final_state": 0.09}}, {"atom": "Al148", "place": "5.3 Å into the amorphous Al₂O₃ from interface 2", "bonds_angstrom": {"O198": 1.804, "O246": 1.824, "O189": 1.838, "O237": 1.9, "O245": 1.914}, "iao_charge": 1.33, "Al 2p shift, eV": {"HSE06": -0.14}, "parts_of_PBEsol's_shift_eV": {"initial_state": -0.1, "final_state": -0.03}}, {"atom": "Al152", "place": "1.4 Å into the amorphous Al₂O₃ from interface 2", "bonds_angstrom": {"O210": 1.772, "O199": 1.826, "O212": 1.828, "O200": 1.844, "O190": 1.933}, "iao_charge": 1.31, "parts_of_PBEsol's_shift_eV": {"initial_state": -0.58, "final_state": -0.07}}, {"atom": "Al131", "place": "0.4 Å into the amorphous Al₂O₃ from interface 2", "bonds_angstrom": {"O190": 1.769, "N126": 1.83, "O191": 1.871, "O209": 1.887}, "iao_charge": 1.25, "parts_of_PBEsol's_shift_eV": {"initial_state": -0.29, "final_state": -0.24}}, {"atom": "Al169", "place": "0.8 Å into the amorphous Si₃N₄ from interface 2", "bonds_angstrom": {"O210": 1.722, "N94": 1.812, "N90": 1.822, "N86": 1.935}, "iao_charge": 1.21, "parts_of_PBEsol's_shift_eV": {"initial_state": -1.19, "final_state": -0.39}}], "agreement_of_the_functionals_on_those_shifts": {"margin": 0.1, "all methods": {"on_each_atom's_sign": {"agree": 11, "disagree": 0, "too_close_to_tell": 1}, "on_each_pair's_order": {"agree": 57, "disagree": 0, "too_close_to_tell": 9}}, "r²SCAN against HSE06": {"on_each_atom's_sign": {"agree": 11, "disagree": 0, "too_close_to_tell": 1}, "on_each_pair's_order": {"agree": 60, "disagree": 0, "too_close_to_tell": 6}, "mean_difference": 0.0, "mean_absolute_difference_as_percent_of_the_mean_size": 1.8, "mean_absolute_difference_in_changes_between_atoms_as_percent_of_their_mean_size": 2.2}, "PBEsol against HSE06": {"on_each_atom's_sign": {"agree": 11, "disagree": 0, "too_close_to_tell": 1}, "on_each_pair's_order": {"agree": 58, "disagree": 0, "too_close_to_tell": 8}, "mean_difference": 0.0308, "mean_absolute_difference_as_percent_of_the_mean_size": 7.7, "mean_absolute_difference_in_changes_between_atoms_as_percent_of_their_mean_size": 8.5}}, "PBEsol's initial-state shifts of all the Al atoms, with no hole": [{"layer": "amorphous Al₂O₃", "bonded_to": "three N and one O", "atoms": 2, "mean_eV": -0.75, "range_eV": [-1.19, -0.31]}, {"layer": "amorphous Al₂O₃", "bonded_to": "three N and two O", "atoms": 1, "mean_eV": -0.25}, {"layer": "amorphous Al₂O₃", "bonded_to": "two N and two O", "atoms": 1, "mean_eV": -0.42}, {"layer": "amorphous Al₂O₃", "bonded_to": "three O and two N", "atoms": 2, "mean_eV": -0.14, "range_eV": [-0.51, 0.22]}, {"layer": "amorphous Al₂O₃", "bonded_to": "three O and one N", "atoms": 6, "mean_eV": 0.03, "range_eV": [-0.44, 0.71]}, {"layer": "amorphous Al₂O₃", "bonded_to": "four O and one N", "atoms": 3, "mean_eV": -0.09, "range_eV": [-0.47]}, {"layer": "amorphous Al₂O₃", "bonded_to": "five O and one N", "atoms": 1, "mean_eV": -0.37}, {"layer": "amorphous Al₂O₃", "bonded_to": "four O", "atoms": 15, "mean_eV": -0.06, "range_eV": [-0.95, 0.41]}, {"layer": "amorphous Al₂O₃", "bonded_to": "five O", "atoms": 19, "mean_eV": -0.08}, {"layer": "amorphous Al₂O₃", "bonded_to": "six O", "atoms": 2, "mean_eV": 0.34, "range_eV": [0.11]}], "median minutes for one hole on 32 CPUs, with each functional starting from the last one's orbitals": {"PBEsol": 2.2, "r²SCAN": 3.0, "HSE06": 13.5}, "run_times": ["single points of the ground state in VASP, in PBEsol, then r²SCAN, then HSE06 (256 atoms): 1,177 s on 32 vCPUs (AMD EPYC).", "single points with a core hole in VASP, in PBEsol, then r²SCAN, then HSE06, 12 runs (256 atoms): 734 to 1,619 s each on 32 vCPUs (AMD EPYC, Intel Xeon)."]}